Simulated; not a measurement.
{"material": "amorphous In₈₃Si₁₇ oxide", "nominal_atomic_percent": {"In": 32.11, "O": 61.32, "Si": 6.58}, "how_its_cells_were_made": "The learned potential PET-MAD-S 1.6 cooled 6 melts of about 100 atoms (starting temperature 3100 to 3600 K) at 73 to 230 K/ps, with its pressure corrected to DFT's, to 45% of their starting temperature, and then to 300 K in a few ps. VASP, in r²SCAN+rVV10 without spin, then relaxed each glass's atoms and volume at 0 K. Springs kept the hot anions from pairing. So fast a quench leaves more disorder than a real glass has, and the composition may really crystallise or unmix.", "cell": "Number 1 of 6. One cell's values scatter about the glass's.", "atoms_in_the_cell": {"In": 32, "O": 62, "Si": 7}, "structure": {"method": "A learned potential's quench, last relaxed in r²SCAN+rVV10 by our DFT code.", "cubic_cell_side_angstrom": 10.978, "positions_angstrom": {"In": [[4.65, 10.01, 1.65], [9.9, 1.27, 0.25], [1.93, 3.45, 8.29], [8.46, 6.72, 8.5], [5.62, 7.65, 10.27], [9.39, 1.24, 7.67], [10.79, 8.42, 2.16], [3.52, 9.49, 5.28], [8.63, 6.43, 1.04], [2.97, 6.02, 4.61], [8.6, 9.17, 6.39], [1.2, 3.96, 2.18], [7.91, 3.79, 6.48], [8.19, 10.71, 2.4], [7.11, 3.7, 0.96], [0.13, 0.26, 4.73], [3.27, 6.86, 1.4], [9.19, 2.71, 3.59], [8.42, 9.6, 10.21], [0.2, 9.67, 8.26], [6.01, 5.27, 3.63], [5.76, 9.82, 7.83], [0.75, 6.18, 10.16], [3.53, 3.09, 5.04], [4.01, 4.21, 10.39], [2.08, 9.62, 10.88], [2.73, 7.44, 7.9], [5.67, 6.55, 6.65], [6.91, 0.72, 5.52], [9.56, 5.81, 4.31], [6.28, 8.7, 3.98], [5.92, 0.92, 10.55]], "O": [[8.64, 3.08, 8.46], [3.43, 1.72, 6.99], [5.61, 3.42, 2.61], [10.32, 4.43, 2.86], [10.26, 10.58, 6.53], [5.68, 2.99, 10.65], [4.24, 3.67, 8.31], [1.77, 8.45, 1.59], [4.71, 5.96, 0.09], [9.93, 0.74, 3.1], [7.98, 9.93, 4.5], [9.6, 9.76, 1.07], [6.66, 6.91, 4.82], [7.91, 4.37, 4.41], [10.48, 7.06, 0.45], [2.19, 2.23, 1.72], [7.21, 5.4, 7.53], [4.71, 4.87, 5.41], [0.25, 2.54, 7.37], [9.84, 0.11, 9.38], [1.59, 0.27, 8.42], [3.67, 7.46, 5.96], [8.37, 4.73, 10.55], [8.68, 1.98, 5.73], [7.84, 0.46, 0.23], [0.37, 2.4, 4.68], [7.7, 7.5, 10.38], [10.58, 3.12, 10.3], [4.31, 6.51, 3.09], [3.41, 0.29, 0.15], [7.62, 10.9, 7.37], [2.18, 5.52, 8.81], [4.19, 9.2, 3.43], [8.7, 2.53, 1.54], [2.02, 5.27, 0.7], [7.06, 8.11, 7.37], [0.96, 6.67, 4.53], [1.46, 8.28, 9.42], [0.93, 0.51, 0.2], [7.05, 1.37, 3.52], [9.81, 7.52, 5.73], [6.19, 9.76, 9.89], [10.14, 5.36, 8.87], [5.33, 0.98, 1.67], [4.74, 7.42, 8.4], [1.89, 4.03, 6.2], [9.21, 7.29, 2.9], [4.51, 1.53, 4.19], [6.62, 9.32, 2.01], [5.99, 2.5, 6.56], [4.01, 8.58, 0.29], [3.6, 9.93, 7.49], [1.17, 8.36, 6.68], [2.54, 2.63, 10.13], [5.24, 1.01, 8.61], [5.54, 10.03, 5.69], [9.45, 8.56, 8.51], [2.09, 0.02, 5.68], [10.15, 4.5, 5.91], [2.62, 4.26, 3.61], [0.38, 9.17, 4.21], [7.02, 5.57, 1.84]], "Si": [[0.36, 7.95, 5.32], [2.64, 0.26, 7.23], [5.56, 1.86, 3.0], [0.36, 3.4, 5.96], [2.25, 1.48, 0.31], [4.88, 2.3, 7.72], [9.44, 4.01, 9.56]]}}, "density": {"method": "The volume that VASP's r²SCAN+rVV10 gave after the learned potential's quench.", "known_error": "It was 4% from the measured density (root mean square) in 45 oxide glasses and dense films.", "g_per_cm3": 6.1}, "thermal_conductivity": {"method": "Calculated by the harmonic theory of Allen and Feldman, in r²SCAN+rVV10 without spin, by our plane-wave PAW DFT code. That relaxed the cell's atoms again at its volume, to 0.003 eV/Å, and found its force constants by perturbation theory, at 500 eV and Γ. They were interpolated to 4×4×4 wavevectors, with the long-ranged forces of the Born charges. A mode's diffusivity sums its couplings to the others by the heat flux, and we gave that sum's delta function a Gaussian's standard deviation of 1.1 meV, which is four spacings of the lower half of the modes. The modes have Bose–Einstein statistics, and the structure is frozen at every temperature. Anharmonicity, the long free paths of sound waves, any electrons' heat and a film's interfaces are left out.", "known_error": "It usually reads low, and it failed its check on films. For about 55 bulk oxide glasses at room temperature, it gave a median 0.8 of the measured value, and 0.65 to 1.1 for eight in ten. About a quarter of those were measured as diffusivities, which we multiplied by our own heat capacities. For 19 oxide and nitride films the median was 0.8 too, but that range was 0.5 to 1.6, and it predicted the changes between one laboratory's films no better than assuming none. In–Zn and In–Ga–Zn oxides read 0.45 to 0.75, and no oxide of Hf or Zr could be checked. Other temperatures are nearly unchecked, and the cold values can be much lower still, as Si₃N₄'s was at 100 K.", "at_300_k_w_per_m_k": 0.675, "along_x_y_and_z_at_300_k_w_per_m_k": [0.674, 0.7, 0.651], "by_temperature_w_per_m_k": {"100 K": 0.4, "150 K": 0.514, "200 K": 0.589, "250 K": 0.64, "300 K": 0.675, "400 K": 0.717, "500 K": 0.74, "600 K": 0.754}}, "dielectric_response": {"method": "Perturbation theory in r²SCAN+rVV10 by our DFT code, on a shifted 2×2×2 mesh, with the ions' part from the harmonic modes at Γ. One soft mode can dominate that part in a cell.", "known_error": "These weren't themselves checked against measurements. In 356 oxide cells both constants were a median 2% above those of a method in VASP, whose static constant erred by about 25% against measured oxides. That one was 1.6 to 1.8 times too high for five of nine films with much La or Zr, and only 0.4 to 0.6 of the four highest measured constants, those of Nb₂O₅, SrTa₂O₆, LaLuO₃ and a bismuth borate.", "electronic_dielectric_constant": 4.01, "static_dielectric_constant": 13.4, "mean_born_charges_e": {"In": 3.24, "O": -2.04, "Si": 3.2}}, "notes_on_the_results": {"remarks": ["2 of the 6 melts showed Bragg peaks at first, and ended amorphous only when cooled again, faster."]}, "run_times": ["r²SCAN+rVV10 relaxation, perturbation theory with a field and Allen–Feldman sums in our DFT code (101 atoms): 914 s on 16 vCPUs (AMD EPYC)."]}